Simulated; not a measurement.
{"material": "amorphous Sn₃₈In₃₂Si₃₀ oxide", "nominal_atomic_percent": {"In": 11.27, "O": 64.79, "Si": 10.56, "Sn": 13.38}, "how_its_cells_were_made": "The learned potential PET-MAD-S 1.6 cooled 6 melts of about 100 atoms (starting temperature 3400 to 4100 K) at 76 to 91 K/ps, with its pressure corrected to DFT's, to 45% of their starting temperature, and then to 300 K in a few ps. VASP, in r²SCAN+rVV10 without spin, then relaxed each glass's atoms and volume at 0 K. Springs kept the hot anions from pairing. So fast a quench leaves more disorder than a real glass has, and the composition may really crystallise or unmix.", "cell": "Number 2 of 6. One cell's values scatter about the glass's.", "atoms_in_the_cell": {"In": 10, "O": 63, "Si": 10, "Sn": 14}, "structure": {"method": "A learned potential's quench, last relaxed in r²SCAN+rVV10 by our DFT code.", "cubic_cell_side_angstrom": 10.777, "positions_angstrom": {"In": [[0.89, 2.74, 1.31], [4.69, 7.36, 6.04], [9.16, 3.06, 3.7], [4.23, 1.79, 7.78], [7.17, 2.53, 8.87], [6.13, 6.63, 9.24], [7.97, 8.44, 0.99], [1.11, 7.88, 2.08], [6.74, 4.5, 6.15], [9.27, 10.43, 3.55]], "O": [[3.27, 6.73, 7.35], [0.8, 4.75, 8.16], [0.33, 2.23, 7.3], [7.86, 6.64, 7.53], [1.32, 6.44, 0.54], [7.32, 4.31, 2.25], [10.35, 8.69, 0.59], [6.75, 8.41, 10.14], [5.14, 3.03, 9.43], [9.74, 4.89, 9.9], [8.08, 2.56, 0.05], [5.39, 0.14, 7.14], [8.55, 6.39, 4.28], [2.52, 0.88, 3.76], [2.57, 1.12, 8.87], [5.39, 8.05, 7.91], [6.31, 0.6, 9.79], [9.0, 6.56, 0.95], [3.37, 0.97, 1.28], [4.04, 5.58, 9.92], [6.3, 6.77, 2.01], [0.61, 10.5, 6.1], [10.4, 7.16, 8.47], [7.57, 2.92, 4.92], [8.17, 4.03, 7.67], [5.15, 0.72, 4.56], [2.66, 9.4, 2.51], [0.55, 3.58, 4.43], [6.74, 8.28, 5.68], [2.5, 5.15, 5.07], [5.82, 2.71, 6.81], [2.09, 3.68, 10.66], [5.06, 9.22, 1.5], [10.41, 10.25, 8.67], [0.81, 0.6, 1.82], [4.68, 4.6, 1.67], [9.36, 8.49, 6.16], [3.12, 9.79, 5.48], [3.14, 3.7, 8.03], [3.26, 7.09, 1.95], [10.23, 1.33, 4.44], [6.75, 5.22, 10.74], [4.78, 8.15, 3.91], [5.82, 5.9, 4.98], [8.05, 1.25, 7.5], [7.81, 8.96, 2.95], [0.69, 6.22, 3.48], [4.16, 9.99, 9.69], [8.63, 10.68, 0.38], [5.49, 5.14, 7.89], [2.97, 1.61, 6.0], [2.3, 9.4, 7.89], [10.65, 8.83, 3.5], [1.27, 7.9, 5.86], [8.2, 10.69, 5.34], [7.86, 9.35, 7.84], [8.79, 1.4, 2.39], [2.09, 4.25, 2.46], [10.05, 3.85, 1.96], [0.16, 1.88, 10.27], [10.51, 5.74, 6.08], [6.42, 1.03, 1.61], [1.71, 9.93, 10.49]], "Si": [[3.63, 0.49, 4.95], [1.48, 4.82, 3.86], [4.09, 8.39, 2.47], [2.34, 0.23, 2.26], [6.14, 5.2, 1.55], [2.61, 10.27, 9.21], [4.4, 4.39, 8.84], [1.78, 9.37, 6.36], [7.9, 8.09, 6.8], [7.9, 1.24, 1.04]], "Sn": [[6.74, 1.21, 5.81], [10.24, 7.3, 4.77], [9.58, 5.38, 7.87], [1.34, 2.9, 8.89], [1.68, 5.91, 6.74], [5.02, 0.19, 0.55], [10.61, 10.63, 10.56], [6.04, 9.75, 8.64], [9.41, 10.6, 7.06], [8.62, 4.51, 0.71], [6.84, 7.35, 3.87], [0.99, 1.82, 5.51], [3.0, 5.27, 0.87], [10.45, 6.86, 10.36]]}}, "density": {"method": "The volume that VASP's r²SCAN+rVV10 gave after the learned potential's quench.", "known_error": "It was 4% from the measured density (root mean square) in 45 oxide glasses and dense films.", "g_per_cm3": 5.44}, "thermal_conductivity": {"method": "Calculated by the harmonic theory of Allen and Feldman, in r²SCAN+rVV10 without spin, by our plane-wave PAW DFT code. That relaxed the cell's atoms again at its volume, to 0.003 eV/Å, and found its force constants by perturbation theory, at 500 eV and Γ. They were interpolated to 4×4×4 wavevectors, with the long-ranged forces of the Born charges. A mode's diffusivity sums its couplings to the others by the heat flux, and we gave that sum's delta function a Gaussian's standard deviation of 1.2 meV, which is four spacings of the lower half of the modes. The modes have Bose–Einstein statistics, and the structure is frozen at every temperature. Anharmonicity, the long free paths of sound waves, any electrons' heat and a film's interfaces are left out.", "known_error": "It usually reads low, and it failed its check on films. For about 55 bulk oxide glasses at room temperature, it gave a median 0.8 of the measured value, and 0.65 to 1.1 for eight in ten. About a quarter of those were measured as diffusivities, which we multiplied by our own heat capacities. For 19 oxide and nitride films the median was 0.8 too, but that range was 0.5 to 1.6, and it predicted the changes between one laboratory's films no better than assuming none. In–Zn and In–Ga–Zn oxides read 0.45 to 0.75, and no oxide of Hf or Zr could be checked. Other temperatures are nearly unchecked, and the cold values can be much lower still, as Si₃N₄'s was at 100 K.", "at_300_k_w_per_m_k": 0.633, "along_x_y_and_z_at_300_k_w_per_m_k": [0.667, 0.605, 0.627], "by_temperature_w_per_m_k": {"100 K": 0.361, "150 K": 0.471, "200 K": 0.545, "250 K": 0.596, "300 K": 0.633, "400 K": 0.68, "500 K": 0.708, "600 K": 0.725}}, "dielectric_response": {"method": "Perturbation theory in r²SCAN+rVV10 by our DFT code, on a shifted 2×2×2 mesh, with the ions' part from the harmonic modes at Γ. One soft mode can dominate that part in a cell.", "known_error": "These weren't themselves checked against measurements. In 356 oxide cells both constants were a median 2% above those of a method in VASP, whose static constant erred by about 25% against measured oxides. That one was 1.6 to 1.8 times too high for five of nine films with much La or Zr, and only 0.4 to 0.6 of the four highest measured constants, those of Nb₂O₅, SrTa₂O₆, LaLuO₃ and a bismuth borate.", "electronic_dielectric_constant": 3.59, "static_dielectric_constant": 11.4, "mean_born_charges_e": {"In": 3.29, "O": -1.94, "Si": 3.38, "Sn": 3.97}}, "run_times": ["r²SCAN+rVV10 relaxation, perturbation theory with a field and Allen–Feldman sums in our DFT code (97 atoms): 563 s on 16 vCPUs (AMD EPYC)."]}